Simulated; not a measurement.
{"formula": "Ca2H2Te", "space_group": "I4/mmm", "property": "refractive index and optical absorption", "method": {"name": "r²SCAN by independent particles, moved to HSE06's gap, without excitons, local fields, phonons or spin–orbit coupling", "program": "dft", "known_error": "In our tests on 54 crystals with direct gaps over 1.2 eV, it missed the refractive index measured below the gap by 3% on average, while Abbe numbers were about a quarter too high, and absorption near the edge was often only half the measured."}, "notes": ["If p, d or f levels of Te form a band edge, spin–orbit coupling mixes them, which can brighten a weak or forbidden transition, though not one that parity forbids, and can shrink the spread between polarisations.", "The onsets share the error of HSE06's gap. In our tests on 150 semiconductors to which it gave 1 to 4 eV, HSE06 missed the measured gap by 0.3 eV on average, and was up to about 1 eV too narrow in ionic ones.", "Coordinates of k are in the reciprocal axes of the conventional cell.", "The remaining notes are on the crystal's structure and ground state.", "The gap in r²SCAN is typically 20 to 30% too narrow, by our tests."], "caution": "Some of these results are doubtful; see the notes after them.", "structure": {"cell": {"a": 3.957, "c": 12.105}, "sites": [["Ca", "4e", 0, 0, 0.3501], ["H", "4d", 0, 0.5, 0.25], ["Te", "2a", 0, 0, 0]], "relaxed_in": "r²SCAN", "starting_structure": "a calculated one from the Alexandria database"}, "values": {"refractive_index_at_long_wavelengths": 2.39, "electronic_permittivity": 5.71, "refractive_index_at_589_nm": 2.57, "refractive_index_at_589_nm_by_polarisation": {"across c": 2.56, "along c": 2.6}, "birefringence_at_long_wavelengths": 0.011, "birefringence_at_589_nm": 0.033, "abbe_number": null, "onset_of_direct_absorption_at_1_per_μm_eV": 2.68, "onset_above_band_gap_eV": 0.83, "onset_of_direct_absorption_at_10_per_μm_eV": 3.28, "direct_absorption_at_589_nm_per_μm": 0, "efficiency_of_an_ideal_solar_cell_0.5_μm_thick_by_direct_absorption_percent": 6.0}, "ground_state": {"method": "r²SCAN", "program": "dft", "energy_above_hull_meV_per_atom": 20, "magnetic_order": "none"}, "notes_on_the_results": {"notes": ["Every transition is moved up by 0.45 eV, which makes the least direct gap 2.57 eV, as in HSE06. The band gap in HSE06 is 1.85 eV, and without phonons nothing is absorbed between the two.", "The transition across r²SCAN's least direct gap, at the zone-boundary point k = (0, 0, 1), is weak: its Kane energy 2|p|²/m is 0.43 eV, as a mean over polarisations (0.65 across c and 0.00 along c). That is summed over the 2 transitions within about 0.03 eV of the lowest. The first transition at that point whose mean Kane energy is 1 eV or more lies 0.43 eV higher.", "Some polarisation reaches 1 per μm at 2.64 eV, and at 2.98 eV all of them do, a spread of 0.34 eV. By axis, it is first reached at 2.64 eV across c and 2.98 eV along c.", "Up to 10 eV, the mean ε₂, smoothed by 0.1 eV, has a peak of 12 at 5.3 eV.", "The mean index rises by 0.1957 from 656 to 486 nm, for an Abbe number of 8.1, which doesn't count, since the crystal absorbs at or near those wavelengths.", "Sunlight (AM1.5G) offers 18.1 mA/cm² above the band gap of 1.85 eV, of which a film 500 nm thick on a mirror, with no reflection at its front, absorbs 4.3 by direct transitions. With only the radiative loss of a perfect absorber with that gap, a film's efficiency would be 6.0%. With so indirect a gap a real film also absorbs with a phonon's help, as silicon does, and could be far more efficient.", "Spin–orbit coupling, which is left out, narrows the least direct gap by 0.28 eV, and may move the onsets by as much."]}, "run_times": {"this_property": ["HSE06 single point with band energies (5 atoms, 147 k-points, bands at 6 k-points): 13 s on 16 vCPUs (Intel Xeon).", "r²SCAN single point with independent-particle optics (5 atoms, 200 k-points, 100-point k-mesh for the optics, 49 bands, k·p interpolation between the k-points): 16 s on 4 vCPUs (Intel Xeon).", "r²SCAN single point with independent-particle optics (5 atoms, 200 k-points, 1 k-point for the optics, 19 empty bands): 5 s on 4 vCPUs (Intel Xeon).", "Together these used 4.9 vCPU-minutes."]}}